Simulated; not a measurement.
{"what": "the Si 2p XPS line, atom by atom", "series": ["the Si 2p line in this stack, by the atom's bonds and depth, with typical atoms of the commonest and the most unlike bondings", "the core lines of SiO₂ on Si(001) (model 3) and of stacks of the same bonding, by the stack's biaxial strain", "the Si 2p line of a film, from that of the Si beside it, by the film", "the Si 2p line of Si in each bonding at an interface, from that of the Si there, by the stack"], "stack": "SiO₂ on stretched Si(001)", "model": "The clean cell has 208 atoms and is 11.1 × 11.1 Å in the plane. It repeats 18 Å of Si and 12 Å of amorphous SiO₂, with no vacuum. In the plane the Si is stretched by 1.5% from r²SCAN's lattice constant (a = 5.444 Å), and the oxide with it. The film is one small, fully bonded network of about 2.1 g/cm³, which stands in for the glass. The channel's atoms with one, two and three bonds to O number 2, 5 and 2 at interface 1, and 2, 5 and 0 at interface 2. The cell has the bonds of a model of SiO₂ on Si(001). That is one of 48 networks that were annealed by switching bonds under a model of springs, with six H atoms on chosen sorts of site. The learned potential PET-MAD relaxed the lowest, and r²SCAN chose among eight for a low energy, a clean gap, a small field in the channel and a usual density. The cell was aged until 47 anneals and pushes with PET-MAD proposed nothing that r²SCAN put 0.01 eV lower. r²SCAN then relaxed its atoms and its period. A real interface has many local structures, and this is only one. The disorder of so small a cell leaves a built-in field of about 0.5 V/nm in the film, in HSE06, which shifts its levels with depth.", "method": "XPS binding energies by ΔSCF in VASP 6.6.1, with plane waves to 420 eV and PAW potentials, in the screened hybrid HSE06, the meta-GGA r²SCAN and the GGA PBEsol, each self-consistent. A binding energy is the total energy with one core electron taken from one atom, less the ground state's, with the atoms held. The valence electrons relax about the hole. The hole is spherical and has no spin, and the other core electrons are frozen, so there are no multiplets, spin–orbit splittings, satellites or widths. The structures were relaxed beforehand in our DFT code's HSE06. The runs have the one k-point (¼, ¼, ¼). The electron leaves the cell, and the hole's periodic images are removed by this study's own solution of Komsa and Pasquarello's model, with the layers' calculated optical permittivities. That leaves a lone hole at its nearest interface, with the thick layer on each side going on for ever, and with any layer of under 8.5 Å between them as it is. No layer has free carriers. The PAW files are H, O and Si_GW. VASP's warning from BRMIX comes once, as a charged cell's run starts from neutral atoms' densities, and is harmless there. Where mixing didn't settle, a run went on by direct minimisation, and any error from FEXCP is that first try's.", "known_errors": "Against measurements, this study's HSE06 values (r²SCAN's at metals) were off on average by 0.32 eV (28.4%) in 55 shifts of atoms at interfaces or defects (with the right sign in 50 of the 51 of 0.3 eV or more), 0.33 eV (12.1%) in 16 shifts between layers (with the right sign in 16 of the 16 of 0.3 eV or more) and 0.42 eV (42% of a typical shift of 1 eV) in 38 lines counted from another element's or from a metal's Fermi level. Our marks are 25% with nine right signs in ten for each of the first two groups, and 0.5 eV for the third. By those, the first misses. Without GeO₂'s values, whose miss led us to change Ge's PAW file, the first group was 0.29 eV (26.6%) off, and the first misses. 49 more measured values have no calculated one. A measured peak's assignment to a bonding is itself often inferred, and some were measured on another shell, as Ga's and Ge's 3d. Of the shifts in the first two groups, Si's 36 were 0.20 eV (10.8%) off. As a test of the frozen core, HSE06's shifts between gas molecules were set against all-electron ΔSCF in PySCF: Si 2p was, on average over 5 shifts, 0.26 eV (12%) too large. In r²SCAN, a cell of twice the area moved six shifts in three clean stacks by up to 0.04 eV (4% of a shift of 1 eV), and a 4 × 4 mesh of k-points by up to 0.01. A shift between two layers includes this model's interface dipole. Its error can only be judged from the band offsets, which have the functional's own error too.", "conventions": "A shift is positive where the binding energy is higher, and counts from a layer's mean line in the clean stack: Si 2p from that of the Si. A mean line is that of the layer's regular inner atoms, with their mean initial state and the mean screening of up to three of them. A shift's initial-state part is that of the core's Kohn–Sham level in the ground state, and its final-state part is the rest, which comes from how the hole is screened. Each binding energy is calculated as a difference from the same line in a gas, and put on an absolute scale by the measured Si 2p at 107.3 eV in SiH₄ (as given in Ozaki, arXiv:1607.05544, 2016). A shift uses no measured value. The valence edge of Si is its bulk's, at the layer's middle in the clean stack, in each functional's own bands, and a crystal's includes spin–orbit coupling. Its distance from this cell's last filled level is our DFT code's, with r²SCAN's for PBEsol. A measurement from the Fermi level is higher by that level's height over the edge. An IAO charge is an atom's charge in our DFT code's intrinsic atomic orbitals, in HSE06, without the hole. Atoms keep their numbers in the clean stack. A depth counts from the plane that divides two layers, which an interface's own atoms can lie on either side of. Both interfaces are stretched Si(001) under SiO₂.", "mean_lines": [{"line": "Si 2p", "layer": "Si", "inner_atoms": 72, "of_which_a_hole_counts_in_the_mean": 1, "shift_eV": "the zero", "Si 2p binding energy from the valence edge of Si, eV": {"HSE06": 99.3, "r²SCAN": 99.43, "PBEsol": 99.75}, "standard_deviation_of_their_initial_state_shifts_in_PBEsol_eV": 0.08, "slope_of_the_layer's_initial_state_shifts_along_z_in_PBEsol_eV_per_nm": -0.02, "part of the line that is screening by the other layers, in the continuum model, eV": 0.02}, {"line": "Si 2p", "layer": "amorphous SiO₂", "inner_atoms": 16, "of_which_a_hole_counts_in_the_mean": 3, "shift_eV": {"HSE06": 4.2, "r²SCAN": 4.31, "PBEsol": 3.92}, "Si 2p binding energy from the valence edge of Si, eV": {"HSE06": 103.5, "r²SCAN": 103.74, "PBEsol": 103.68}, "standard_deviation_of_their_initial_state_shifts_in_PBEsol_eV": 0.25, "slope_of_the_layer's_initial_state_shifts_along_z_in_PBEsol_eV_per_nm": 0.74, "part of the line that is screening by the other layers, in the continuum model, eV": -0.21}], "atoms_with_a_hole": [{"atom": "Si90", "place": "2.0 Å into the Si from interface 1", "bonds_angstrom": {"O108": 1.683, "Si98": 2.326, "Si81": 2.397, "Si82": 2.404}, "iao_charge": 0.47, "Si 2p shift, eV": {"HSE06": 0.73, "r²SCAN": 0.73, "PBEsol": 0.64}, "parts_of_PBEsol's_shift_eV": {"initial_state": 0.33, "final_state": 0.31}}, {"atom": "Si102", "place": "1.0 Å into the Si from interface 1", "bonds_angstrom": {"H109": 1.477, "Si97": 2.348, "Si91": 2.348, "Si94": 2.359}, "iao_charge": 0.0, "Si 2p shift, eV": {"HSE06": -0.02, "r²SCAN": 0.0, "PBEsol": -0.04}, "parts_of_PBEsol's_shift_eV": {"initial_state": -0.4, "final_state": 0.36}}, {"atom": "Si97", "place": "0.5 Å into the Si from interface 1", "bonds_angstrom": {"O197": 1.615, "O107": 1.617, "O108": 1.628, "Si102": 2.348}, "iao_charge": 1.45, "Si 2p shift, eV": {"HSE06": 2.14, "r²SCAN": 2.22, "PBEsol": 1.95}, "parts_of_PBEsol's_shift_eV": {"initial_state": 0.79, "final_state": 1.16}}, {"atom": "Si103", "place": "0.5 Å into the Si from interface 1", "bonds_angstrom": {"Si96": 2.361, "Si105": 2.369, "Si95": 2.41, "Si125": 2.43}, "iao_charge": -0.18, "Si 2p shift, eV": {"HSE06": 0.07, "r²SCAN": 0.05, "PBEsol": 0.04}, "parts_of_PBEsol's_shift_eV": {"initial_state": -0.09, "final_state": 0.13}}, {"atom": "Si105", "place": "0.6 Å into the amorphous SiO₂ from interface 1", "bonds_angstrom": {"O200": 1.648, "O174": 1.654, "Si100": 2.311, "Si103": 2.369}, "iao_charge": 1.04, "Si 2p shift, eV": {"HSE06": 1.75, "r²SCAN": 1.79, "PBEsol": 1.57}, "parts_of_PBEsol's_shift_eV": {"initial_state": 0.8, "final_state": 0.77}}, {"atom": "Si131", "place": "1.1 Å into the amorphous SiO₂ from interface 1", "bonds_angstrom": {"O190": 1.614, "O204": 1.618, "O196": 1.627, "O191": 1.633}, "iao_charge": 1.83, "Si 2p shift, eV": {"HSE06": 3.76, "r²SCAN": 3.86, "PBEsol": 3.46}, "parts_of_PBEsol's_shift_eV": {"initial_state": 1.6, "final_state": 1.86}}, {"atom": "Si125", "place": "1.3 Å into the amorphous SiO₂ from interface 1", "bonds_angstrom": {"O201": 1.637, "O152": 1.645, "O191": 1.645, "Si103": 2.43}, "iao_charge": 1.49, "Si 2p shift, eV": {"HSE06": 3.13, "r²SCAN": 3.18, "PBEsol": 2.85}, "parts_of_PBEsol's_shift_eV": {"initial_state": 1.65, "final_state": 1.2}}, {"atom": "Si132", "place": "5.8 Å into the amorphous SiO₂ from interface 1", "bonds_angstrom": {"O182": 1.618, "O180": 1.619, "O158": 1.619, "O193": 1.629}, "iao_charge": 1.85, "Si 2p shift, eV": {"HSE06": 4.16, "r²SCAN": 4.26, "PBEsol": 3.88}, "parts_of_PBEsol's_shift_eV": {"initial_state": 1.5, "final_state": 2.38}}, {"atom": "Si121", "place": "6.0 Å into the amorphous SiO₂ from interface 2", "bonds_angstrom": {"O176": 1.599, "O195": 1.604, "O145": 1.614, "O147": 1.616}, "iao_charge": 1.86, "Si 2p shift, eV": {"HSE06": 4.06, "r²SCAN": 4.18, "PBEsol": 3.8}, "parts_of_PBEsol's_shift_eV": {"initial_state": 1.35, "final_state": 2.45}}, {"atom": "Si118", "place": "5.2 Å into the amorphous SiO₂ from interface 2", "bonds_angstrom": {"O176": 1.597, "O153": 1.62, "O194": 1.629, "O159": 1.634}, "iao_charge": 1.86, "Si 2p shift, eV": {"HSE06": 4.35, "r²SCAN": 4.46, "PBEsol": 4.06}, "parts_of_PBEsol's_shift_eV": {"initial_state": 1.68, "final_state": 2.38}}, {"atom": "Si112", "place": "3.6 Å into the amorphous SiO₂ from interface 2", "bonds_angstrom": {"H113": 1.467, "O195": 1.619, "O199": 1.629, "O151": 1.644}, "iao_charge": 1.59, "Si 2p shift, eV": {"HSE06": 3.69, "r²SCAN": 3.79, "PBEsol": 3.44}, "parts_of_PBEsol's_shift_eV": {"initial_state": 1.14, "final_state": 2.3}}, {"atom": "Si1", "place": "0.7 Å into the Si from interface 2", "bonds_angstrom": {"H111": 1.463, "O154": 1.64, "Si9": 2.352, "Si10": 2.36}, "iao_charge": 0.69, "Si 2p shift, eV": {"HSE06": 0.91, "r²SCAN": 0.96, "PBEsol": 0.8}, "parts_of_PBEsol's_shift_eV": {"initial_state": 0.2, "final_state": 0.6}}, {"atom": "Si53", "place": "8.7 Å into the Si from interface 2", "bonds_angstrom": {"Si63": 2.364, "Si45": 2.37, "Si48": 2.372, "Si62": 2.372}, "iao_charge": 0.0, "Si 2p shift, eV": {"HSE06": -0.01, "r²SCAN": -0.01, "PBEsol": -0.01}, "parts_of_PBEsol's_shift_eV": {"initial_state": -0.01, "final_state": 0.0}}], "agreement_of_the_functionals_on_those_shifts": {"margin": 0.1, "all methods": {"on_each_atom's_sign": {"agree": 10, "disagree": 0, "too_close_to_tell": 3}, "on_each_pair's_order": {"agree": 73, "disagree": 0, "too_close_to_tell": 5}}, "r²SCAN against HSE06": {"on_each_atom's_sign": {"agree": 10, "disagree": 0, "too_close_to_tell": 3}, "on_each_pair's_order": {"agree": 73, "disagree": 0, "too_close_to_tell": 5}, "mean_difference": 0.0577, "mean_absolute_difference_as_percent_of_the_mean_size": 2.7, "mean_absolute_difference_in_changes_between_atoms_as_percent_of_their_mean_size": 2.8}, "PBEsol against HSE06": {"on_each_atom's_sign": {"agree": 10, "disagree": 0, "too_close_to_tell": 3}, "on_each_pair's_order": {"agree": 73, "disagree": 0, "too_close_to_tell": 5}, "mean_difference": -0.175, "mean_absolute_difference_as_percent_of_the_mean_size": 7.9, "mean_absolute_difference_in_changes_between_atoms_as_percent_of_their_mean_size": 6.4}}, "PBEsol's initial-state shifts of all the Si atoms, with no hole": [{"layer": "Si", "bonded_to": "two Si, one H and one O", "atoms": 1, "mean_eV": 0.2}, {"layer": "Si", "bonded_to": "three Si and one H", "atoms": 3, "mean_eV": -0.28, "range_eV": [-0.4, -0.06]}, {"layer": "Si", "bonded_to": "three O and one Si", "atoms": 2, "mean_eV": 1.22, "range_eV": [0.79, 1.65]}, {"layer": "Si", "bonded_to": "two O and two Si", "atoms": 10, "mean_eV": 0.95, "range_eV": [0.6, 1.23]}, {"layer": "Si", "bonded_to": "three Si and one O", "atoms": 3, "mean_eV": 0.34, "range_eV": [0.07, 0.63]}, {"layer": "Si", "bonded_to": "four Si", "atoms": 87, "mean_eV": -0.04, "range_eV": [-0.46, 0.22]}, {"layer": "amorphous SiO₂", "bonded_to": "three O and one H", "atoms": 1, "mean_eV": 1.14}, {"layer": "amorphous SiO₂", "bonded_to": "four O", "atoms": 26, "mean_eV": 1.55, "range_eV": [1.06, 1.97]}], "median minutes for one hole on 32 CPUs, with each functional starting from the last one's orbitals": {"PBEsol": 1.9, "r²SCAN": 2.5, "HSE06": 9.2}, "run_times": ["single points of the ground state in VASP, in PBEsol, then r²SCAN, then HSE06 (208 atoms): 1,031 s on 32 vCPUs (Intel Xeon).", "single points with a core hole in VASP, in PBEsol, then r²SCAN, then HSE06, 13 runs (208 atoms): 681 to 1,514 s each on 32 vCPUs (AMD EPYC, Intel Xeon)."]}